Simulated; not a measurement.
{"formula": "Li3NbO4", "space_group": "I-43m", "property": "electric field gradients and quadrupole couplings", "method": {"name": "r²SCAN", "program": "dft", "known_error": "In our tests on 74 crystals, 83 quadrupole couplings of various elements lay typically 10% from the measured ones, and within 25% four times in five, though small ones can be far off."}, "notes": ["The gradients are for atoms at rest. Vzz is the tensor's principal value of largest size. A coupling is the size of eQVzz/h, for the isotope's tabulated quadrupole moment Q (Stone, IAEA, INDC(NDS)-0833, 2021). A site's number counts its element's sites in the structure's order.", "The remaining notes are on the crystal's structure and ground state.", "In a wide-gap oxide of Ti, V, Nb, Ta, Mo or W, the gap in r²SCAN is typically 0 to 15% below the measured edge of absorption, by our tests."], "caution": "Some of these results are doubtful; see the notes after them.", "structure": {"cell": {"a": 8.397}, "sites": [["Li", "24g", 0.121, 0.121, 0.3938], ["Nb", "8c", 0.3594, 0.3594, 0.3594], ["O", "8c", 0.1134, 0.1134, 0.1134], ["O", "24g", 0.1229, 0.1229, 0.6373]], "relaxed_in": "r²SCAN", "starting_structure": "a measured one from the Crystallography Open Database"}, "values": {"sites": {"Li": {"Vzz_1e21_V_per_m2": 0.04, "asymmetry": 0.87, "isotope": "7Li", "quadrupole_coupling_size_MHz": 0.039, "highest_NQR_line_MHz": 0.022}, "Nb": {"Vzz_1e21_V_per_m2": 2.1, "asymmetry": 0.0, "Vzz_axis": "along ⟨111⟩", "isotope": "93Nb", "quadrupole_coupling_size_MHz": 16.3, "highest_NQR_line_MHz": 2.71}, "O1": {"Vzz_1e21_V_per_m2": -0.74, "asymmetry": 0.0, "isotope": "17O", "quadrupole_coupling_size_MHz": 0.455, "highest_NQR_line_MHz": 0.137}, "O2": {"Vzz_1e21_V_per_m2": -1.3, "asymmetry": 0.05, "isotope": "17O", "quadrupole_coupling_size_MHz": 0.807, "highest_NQR_line_MHz": 0.242}}}, "ground_state": {"method": "r²SCAN", "program": "dft", "energy_above_hull_meV_per_atom": 0, "magnetic_order": "none"}, "notes_on_the_results": {"notes": ["By Löwdin's projections, Nb's d orbitals hold 3.17 electrons, and dxy + dx²−y² − (dxz + dyz)/2 − dz² is +0.03, with z along the axis of Vzz. These counts move charge from anions to cations, so they compare only between sites with like neighbours, and to about 0.03 electron. A positive imbalance makes Vzz more positive, but uneven p orbitals, which aren't counted, often outweigh it.", "Where the asymmetry is near 1, Vzz's sign and axis say little."]}, "run_times": {"this_property": ["r²SCAN single point with electric field gradients (32 atoms, 5×5×5 k-mesh): 7 s on 4 vCPUs (AMD EPYC).", "r²SCAN single point (32 atoms, 5×5×5 k-mesh): 11 s on 4 vCPUs (AMD EPYC).", "Together these used 72 vCPU-seconds."]}}